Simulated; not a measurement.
{"formula": "C18H9BO3", "space_group": "C2/c", "property": "Bader charges", "method": {"name": "r²SCAN+rVV10, with Bader's analysis of the density", "program": "our DFT code", "known_error": "In our tests on over 100 crystals, our DFT code's and VASP's mean charges of an element differed by 0.01 e in the median, and by about 0.3 e at most, in perchlorates, where our DFT code's match a calculation with all the electrons."}, "notes": ["Sites are numbered by element in the order of the structure's list, and are given only where an element's atoms differ by 0.05 e or more.", "A Bader charge is not an oxidation state: in a salt it's usually smaller, and in an alloy it also counts how the atoms share the space.", "Our own script averages the atoms' charges, and gives any maximum of the density on a bond between two like atoms of a non-metal or metalloid to those atoms.", "The remaining notes are on the crystal's structure and ground state.", "In a crystal of molecules, the gap in r²SCAN+rVV10 was typically 35 to 45% narrower than by G₀W₀ in our tests."], "structure": {"cell": {"a": 16.772, "b": 10.361, "c": 7.145, "beta": 110.31}, "sites": [["C", "4e", 0, 0.005, 0.25], ["C", "4e", 0, 0.7447, 0.25], ["C", "8f", 0.0724, 0.1922, 0.8726], ["C", "8f", 0.0732, 0.0581, 0.8736], ["C", "8f", 0.072, 0.3993, 0.3726], ["C", "8f", 0.0746, 0.4668, 0.8772], ["C", "8f", 0.1423, 0.3311, 0.4934], ["C", "8f", 0.1442, 0.3959, 0.9953], ["C", "8f", 0.2121, 0.4033, 0.613], ["C", "8f", 0.2153, 0.4616, 0.1174], ["H", "4e", 0, 0.1096, 0.25], ["H", "8f", 0.1277, 0.004, 0.9669], ["H", "8f", 0.1437, 0.2266, 0.4972], ["H", "8f", 0.2287, 0.0888, 0.7874], ["H", "8f", 0.2332, 0.1492, 0.2896], ["B", "4e", 0, 0.6036, 0.25], ["O", "4e", 0, 0.335, 0.25], ["O", "8f", 0.1424, 0.2619, 0.9915]], "relaxed_in": "r²SCAN+rVV10", "starting_structure": "a measured one from the Crystallography Open Database"}, "values": {"mean_charges_e": {"C": 0.04, "H": 0.06, "B": 2.11, "O": -1.16}, "charges_of_unlike_sites_e": {"C1": -0.02, "C2": -0.59, "C3": 0.43, "C4": 0.0, "C5": 0.43, "C6": -0.59, "C7": 0.01, "C8": 0.44, "C9": -0.04, "C10": 0.02}, "mean_basin_volumes_Å3": {"C": 10.2, "H": 6.8, "B": 2.2, "O": 14.5}}, "ground_state": {"method": "r²SCAN+rVV10", "program": "our DFT code", "energy_above_hull_meV_per_atom": 332, "magnetic_order": "none"}, "run_times": {"this_property": ["Our DFT code, r²SCAN+rVV10 single point with Bader charges (62 atoms, 72 k-points): 31 s on 16 vCPUs (AMD EPYC)."]}}